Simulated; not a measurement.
{"formula": "Rb2(N3)Br", "space_group": "P4/mbm", "property": "electric field gradients and quadrupole couplings", "method": {"name": "r²SCAN+rVV10", "program": "dft", "known_error": "In our tests on 74 crystals, 83 quadrupole couplings of various elements lay typically 10% from the measured ones, and within 25% four times in five, though small ones can be far off."}, "notes": ["The gradients are for atoms at rest. Vzz is the tensor's principal value of largest size. A coupling is the size of eQVzz/h, for the isotope's tabulated quadrupole moment Q (Stone, IAEA, INDC(NDS)-0833, 2021). A site's number counts its element's sites in the structure's order.", "The remaining notes are on the crystal's structure and ground state.", "r²SCAN makes azides too stable beside N₂. So an azide can seem stable though the real one would release energy by giving off N₂.", "The gap in r²SCAN+rVV10 is typically 20 to 30% too narrow, by our tests."], "caution": "Some of these results are doubtful; see the notes after them.", "structure": {"cell": {"a": 6.024, "c": 7.658}, "sites": [["Rb", "4e", 0, 0, 0.2481], ["N", "2c", 0, 0.5, 0.5], ["N", "4h", 0.138, 0.638, 0.5], ["Br", "2d", 0, 0.5, 0]], "relaxed_in": "r²SCAN+rVV10", "starting_structure": "a calculated one, made by putting other elements into a structure from the Materials Project or the Crystallography Open Database and relaxing it with the learned potential PET-OMat"}, "values": {"sites": {"Rb": {"Vzz_1e21_V_per_m2": 0.36, "asymmetry": 0.0, "isotope": "87Rb", "quadrupole_coupling_size_MHz": 1.16, "highest_NQR_line_MHz": 0.579}, "N1": {"Vzz_1e21_V_per_m2": -1.46, "asymmetry": 0.21, "isotope": "14N", "quadrupole_coupling_size_MHz": 0.721, "highest_NQR_line_MHz": 0.579}, "N2": {"Vzz_1e21_V_per_m2": 4.16, "asymmetry": 0.07, "isotope": "14N", "quadrupole_coupling_size_MHz": 2.06, "highest_NQR_line_MHz": 1.58}, "Br": {"Vzz_1e21_V_per_m2": 0.28, "asymmetry": 0.95, "Vzz_axis": "at right angles to c", "isotope": "79Br", "quadrupole_coupling_size_MHz": 2.09, "highest_NQR_line_MHz": 1.19}}}, "ground_state": {"method": "r²SCAN+rVV10", "program": "dft", "energy_above_hull_meV_per_atom": 0, "magnetic_order": "none"}, "notes_on_the_results": {"notes": ["By Löwdin's projections, Br's p orbital along the axis of Vzz holds 1.93 electrons, and the two across it 1.93 each on average. These counts move charge from anions to cations, so they compare only between sites with like neighbours, and to about 0.03 electron. In our tests an imbalance of under 0.2 electron followed the gradient poorly.", "Where the asymmetry is near 1, Vzz's sign and axis say little."]}, "run_times": {"this_property": ["r²SCAN+rVV10 single point with electric field gradients (12 atoms, 150 k-points): 15 s on 4 vCPUs (Intel Xeon).", "r²SCAN+rVV10 single point (12 atoms, 150 k-points): 21 s on 4 vCPUs (Intel Xeon).", "Together these used 2.4 vCPU-minutes."]}}